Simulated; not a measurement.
{"formula": "V2F7", "space_group": "C2/c", "property": "band gap", "method": {"name": "HSE06, without phonons or spin–orbit coupling", "program": "dft", "known_error": "In our tests on 44 magnetic insulators of 3d metals, HSE06 missed the measured gap, mostly an edge of absorption, by 0.7 eV on average, and was usually too wide."}, "notes": ["Excitations within a partly filled d shell can absorb light far below this gap.", "Coordinates of k are in the reciprocal axes of the conventional cell.", "The remaining notes are on the crystal's structure and ground state.", "r²SCAN+U can choose the wrong magnetic order, or give one to a crystal that really has none.", "With a U, an order of the d orbitals can distort a crystal far more than it really does."], "values": {"band_gap_eV": 3.02, "gap_type": "indirect, but nearly direct", "valence_top_at": "zone-boundary point k = (0.5, 0.5, −0.5)", "conduction_bottom_at": "Γ", "least_direct_gap_eV": 3.04, "least_direct_gap_at": "zone-boundary point k = (0.5, 0.5, 0)", "sizes_of_the_largest_moments_within_atomic_spheres_μB": {"V": 1.54}}, "structure": {"cell": {"a": 12.975, "b": 6.544, "c": 7.307, "beta": 123.98}, "sites": [["V", "4a", 0, 0, 0], ["V", "4c", 0.25, 0.25, 0], ["F", "4e", 0, 0.0992, 0.25], ["F", "8f", 0.1229, 0.2018, 0.0545], ["F", "8f", 0.1312, 0.1923, 0.6933], ["F", "8f", 0.2098, 0.4932, 0.4532]], "relaxed_in": "r²SCAN+U (U = 1 eV on V)", "starting_structure": "a calculated one from the Materials Project"}, "ground_state": {"method": "r²SCAN+U", "program": "dft", "energy_above_hull_meV_per_atom": 7, "band_gap_eV": 1.41, "magnetic_order": "antiferromagnetic"}, "notes_on_the_results": {"notes": ["The remaining notes are on the crystal's structure and ground state.", "The crystal's relaxation began in space group Imma with 18 atoms in the primitive cell, and didn't keep that symmetry."]}, "run_times": {"this_property": ["HSE06 single point with band energies (18 atoms, 30 k-points, bands at 5 k-points, spin-polarised): 91 s on 16 vCPUs (Intel Xeon Platinum 8259CL)."]}}